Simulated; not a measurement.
{"formula": "Pd6AgAs", "space_group": "C2/m", "property": "orbital make-up of the electronic states", "method": {"name": "r²SCAN, with Löwdin's projections of the states", "program": "our DFT code", "known_error": "In our tests on 61 crystals, our DFT code and VASP agreed within 0.05 eV on a centre and 1 point on a share nine times in ten, but another choice of orbitals often changes a share by 10 to 60% of itself, and typically moves a centre by 0.1 eV, or by 0.3 for an early metal's d and 0.7 for a metal's p."}, "notes": ["Our DFT code projects the states on free atoms' orbitals, made orthogonal by Löwdin's method, and our own script averages over energy, so counts and shares are approximate.", "A shell's centre is the mean energy of the middle 80% of its filled states, over all its element's atoms, and its marks are the means around their 10% and 90% points. Its count includes its share of the bonds, so a formally empty shell has one too.", "Energies are from the Fermi level, and states are counted down to −12 eV, or −17 for As 4s and As 4p. A shell may have gaps between its marks, so its centre is a mean and needn't be a level. Weight in a distant band can pull a mark far out, and the centre too.", "Densities of states are of both spins, and are converged to about 5%, except beside narrow peaks and in dips. Those at the Fermi level are averaged over about 0.1 eV, so beside a steep edge they take in its tail.", "The rest of the states lies in shells that aren't named, such as most elements' outer s, or in no orbital, as between the atoms. Most metals' empty p shells aren't projected on, so their neighbours' counts and shares take in part of that weight."], "structure": {"cell": {"a": 9.079, "b": 4.318, "c": 6.769, "beta": 111.96}, "sites": [["Pd", "4i", 0.22, 0, 0.3817], ["Pd", "4i", 0.2468, 0, 0.8562], ["Pd", "4i", 0.4812, 0, 0.2733], ["Ag", "2a", 0, 0, 0], ["As", "2c", 0, 0, 0.5]], "relaxed_in": "r²SCAN", "starting_structure": "a calculated one from the Alexandria database"}, "values": {"filled_shells": {"Pd 4d": {"electrons_per_atom": 9.3, "centre_eV": -2.53, "lower_mark_eV": -4.7, "upper_mark_eV": -0.8}, "Ag 4d": {"electrons_per_atom": 9.8, "centre_eV": -4.33, "lower_mark_eV": -5.3, "upper_mark_eV": -2.1}, "As 4s": {"electrons_per_atom": 1.6, "centre_eV": -12.0, "lower_mark_eV": -12.7, "upper_mark_eV": -4.0}, "As 4p": {"electrons_per_atom": 3.3, "centre_eV": -5.13, "lower_mark_eV": -6.4, "upper_mark_eV": -1.5}}, "states_at_the_fermi_level_per_eV_per_atom": 0.52, "mean_states_per_eV_per_atom_in_ranges_from_the_fermi_level": {"−1.5 to 0 eV": 1.45, "−0.3 to 0 eV": 0.62, "0 to 0.3 eV": 0.43, "0 to 1.5 eV": 0.37}, "shares_at_the_fermi_level_percent": {"Pd 4d": 69, "As 4p": 9, "As 4s": 3, "Ag 4d": 2, "the rest": 17}, "states_at_the_fermi_level_per_eV_per_atom_of_its_element": {"Pd 4d": 0.48, "Ag 4d": 0.074, "As 4s": 0.11, "As 4p": 0.39}}, "ground_state": {"method": "r²SCAN", "program": "our DFT code", "energy_above_hull_meV_per_atom": 57, "magnetic_order": "none"}, "notes_on_the_results": {"notes": ["Within 1.5 eV of the Fermi level the density of states, per eV and atom and averaged over about 0.1 eV, is highest (2.04) at −0.95 eV. Within 1.5 eV of the Fermi level it is lowest (0.28) at the upper end of that range."]}, "run_times": {"this_property": ["Our DFT code, r²SCAN single point with density of states (8 atoms, 486 k-points, 3,179-point k-mesh for the density of states): 59 s on 16 vCPUs (Intel Xeon)."]}}